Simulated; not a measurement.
{"formula": "Ag2PbInCl8", "space_group": "P2/m", "property": "magnetic ground state among collinear orders", "method": {"name": "r²SCAN+rVV10", "program": "dft", "known_error": "On oxides and halides that come out as metals without a U in our tests, it told rightly whether a magnet has a net moment or is an antiferromagnet in 25 of 44, and gave moments to 32 of 38 that have no magnetic order. Its competing phases and elements may have used any of our builds. Put on one zero, their energies agreed within 0.13 meV per atom in nine of ten, but about one magnetic run in fifty ended in another state."}, "notes": ["The moments are spins alone, and a site's is that within a sphere whose radius is about 0.4 of its atom's shortest bond.", "A label such as Cl1 counts that element's sites, in the structure's order.", "The values with spin–orbit coupling rest on a further run, with no atom moved and the spins started along c. All the others leave it out.", "Without a U, r²SCAN+rVV10 can turn an insulating oxide or halide with moments into a metal.", "r²SCAN+rVV10 can give a metal moments that are too large, or that the real one lacks, and can choose the wrong order."], "caution": "Some of these results are doubtful; see the notes after them.", "values": {"magnetic_order": "ferromagnetic", "kind_of_order_is_decided_in_this_method": false, "net_moment_μB_per_formula_unit": 1.0, "magnetisation_T": 0.037, "site_moments_μB": {"Ag": 0.19, "Cl1": 0.15, "Cl2": 0.09}, "spin_polarisation_at_fermi_level_percent": -89, "whole_band_gap_of_the_insulating_spin_eV": 2.68, "with_spin_orbit": {"sizes_of_spin_moments_μB": {"Ag": 0.2}, "net_spin_moment_μB_per_formula_unit": 1.0}, "without_it_on_the_same_k_points": {"sizes_of_spin_moments_μB": {"Ag": 0.2}, "net_spin_moment_μB_per_formula_unit": 1.0}, "list_of_orders": [{"order": "parallel spins", "energy_meV_per_magnetic_atom": 0}, {"order": "spins opposed in none of the Ag–Ag pairs at 3.92 Å, none at 4.04 Å, all at 6.11 Å and all at 6.43 Å", "energy_meV_per_magnetic_atom": 0.5}, {"order": "spins opposed in none of the Ag–Ag pairs at 3.92 Å, none at 4.04 Å, none at 6.11 Å and all at 6.43 Å", "energy_meV_per_magnetic_atom": 7.2}, {"order": "spins opposed in none of the Ag–Ag pairs at 3.92 Å, none at 4.04 Å, all at 6.11 Å and none at 6.43 Å", "energy_meV_per_magnetic_atom": 7.5}, {"order": "spins opposed in all of the Ag–Ag pairs at 3.92 Å, none at 4.04 Å, all at 6.11 Å and all at 6.43 Å", "energy_meV_per_magnetic_atom": 9.1}]}, "structure": {"cell": {"a": 6.112, "b": 7.957, "c": 6.43, "beta": 93.95}, "sites": [["Ag", "2i", 0, 0.2538, 0], ["Pb", "1g", 0.5, 0, 0.5], ["In", "1h", 0.5, 0.5, 0.5], ["Cl", "2m", 0.2301, 0, 0.1301], ["Cl", "2n", 0.2408, 0.5, 0.16], ["Cl", "4o", 0.2642, 0.279, 0.6508]], "relaxed_in": "r²SCAN+rVV10", "starting_structure": "a calculated one from the Alexandria database"}, "ground_state": {"method": "r²SCAN+rVV10", "program": "dft", "energy_above_hull_meV_per_atom": 57}, "notes_on_the_results": {"notes": ["By their coarse meshes of k-points, the list's energies can be several meV off.", "The polarisation is averaged over about 0.1 eV, and is negative since it favours the minority spin.", "The crystal's strongest bonds, judged by their lengths, formed layers before its relaxation, and now form a three-dimensional network.", "The magnetic order is undecided, since the lowest states are too close to rank with confidence. One of them has opposed spins and no net moment, and the values are for another.", "This is the lowest state found from 17 collinear starts. The list's distances and energies, per Ag, are from rougher runs with fewer k-points, on the structure relaxed from parallel spins. With the full k-points, and relaxed only where that promised a gain, the best other state lies 0.7 meV per Ag higher. The list leaves out further states, from +9.5 up.", "The ground state's Fermi level lies about 0.3 eV below a gap of about 2.3 eV, with 1 hole between them for every 12 atoms. It is a half-metal, with its gap in the majority spin. The polarisation's average reaches an edge of that gap, so the polarisation isn't a half-metal's 100% in the other spin, and the crystal may only be near one."]}}